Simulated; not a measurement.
{"formula": "BaInNbO5", "space_group": "C2/c", "property": "refractive index and optical absorption", "method": {"name": "r²SCAN by independent particles, moved to HSE06's gap, without excitons, local fields, phonons or spin–orbit coupling", "program": "dft", "known_error": "In our tests on 54 crystals with direct gaps over 1.2 eV, it missed the refractive index measured below the gap by 3% on average, while Abbe numbers were about a quarter too high, and absorption near the edge was often only half the measured."}, "notes": ["The onsets share the error of HSE06's gap. In our tests on 35 oxides of early transition metals to which it gave over 4 eV, HSE06's gap was always wider than the measured one, mostly an edge of absorption, by 1.0 eV on average.", "The remaining notes are on the crystal's structure and ground state.", "In a wide-gap oxide of Ti, V, Nb, Ta, Mo or W, the gap in r²SCAN is typically 0 to 15% below the measured edge of absorption, by our tests."], "values": {"refractive_index_at_long_wavelengths": 2.02, "electronic_permittivity": 4.1, "refractive_index_at_589_nm": 2.08, "refractive_index_at_589_nm_by_polarisation": {"at 8° from a": 2.07, "along b": 2.07, "nearly perpendicular to the ab plane": 2.11}, "birefringence_at_long_wavelengths": 0.031, "birefringence_at_589_nm": 0.04, "abbe_number": 24, "onset_of_direct_absorption_at_1_per_μm_eV": 4.54, "onset_above_band_gap_eV": 0.46, "onset_of_direct_absorption_at_10_per_μm_eV": 4.92, "direct_absorption_at_589_nm_per_μm": 0, "efficiency_of_an_ideal_solar_cell_0.5_μm_thick_by_direct_absorption_percent": 0.0}, "structure": {"cell": {"a": 7.225, "b": 9.796, "c": 7.72, "beta": 113.23}, "sites": [["Ba", "4e", 0, 0.3269, 0.25], ["In", "4e", 0, 0.6913, 0.25], ["Nb", "4a", 0, 0, 0], ["O", "4e", 0, 0.0469, 0.25], ["O", "8f", 0.0943, 0.1912, 0.5829], ["O", "8f", 0.2146, 0.4414, 0.9186]], "relaxed_in": "r²SCAN", "starting_structure": "a guess, made by putting other elements into a known structure and scaling its cell"}, "ground_state": {"method": "r²SCAN", "program": "dft", "energy_above_hull_meV_per_atom": 108, "magnetic_order": "none"}, "notes_on_the_results": {"notes": ["Every transition is moved up by 1.01 eV, which makes the least direct gap 4.07 eV, as in HSE06. That is also its band gap.", "The transition across r²SCAN's least direct gap, at Γ, is forbidden or nearly so: its Kane energy 2|p|²/m is under 0.01 eV. The first transition at that point whose mean Kane energy is 1 eV or more lies 0.56 eV higher.", "Direct absorption that is under 1 per μm, but can still matter in a thick piece, begins at the least direct gap of 4.07 eV.", "Some polarisation reaches 1 per μm at 4.47 eV, and at 4.68 eV all of them do, a spread of 0.21 eV. The first polarisation lies at 47° from a and the last at 30° from a, 77° apart.", "Up to 11 eV, the mean ε₂, smoothed, has a peak of 7.1 at 5.7 eV."]}, "run_times": {"this_property": ["HSE06 single point with band energies (16 atoms, 3×3×3 k-mesh, bands at 6 k-points): 27 s on 16 vCPUs (AMD EPYC).", "r²SCAN single point with independent-particle optics, 2 runs (16 atoms, 84 k-points): 26 s (1 k-point for the optics, 47 empty bands) and 7.6 min (73 empty bands) on 4 vCPUs (AMD EPYC).", "Together these used 39 vCPU-minutes."]}}